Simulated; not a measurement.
{"formula": "Ba2CaMg9", "space_group": "R-3m", "property": "Bader charges", "method": {"name": "r²SCAN, with Bader's analysis of the density", "program": "our DFT code", "known_error": "In our tests on over 100 crystals, our DFT code's and VASP's mean charges of an element differed by 0.01 e in the median, and by about 0.3 e at most, in perchlorates, where our DFT code's match a calculation with all the electrons."}, "notes": ["Sites are numbered by element in the order of the structure's list, and are given only where an element's atoms differ by 0.05 e or more.", "A Bader charge is not an oxidation state: in a salt it's usually smaller, and in an alloy it also counts how the atoms share the space.", "Our own script averages the atoms' charges, and gives any maximum of the density on a bond between two like atoms of a non-metal or metalloid to those atoms.", "Electrons between the atoms, as in an electride, count as an atom's unless the density has a maximum there."], "structure": {"cell": {"a": 6.379, "c": 30.985}, "sites": [["Ba", "6c", 0, 0, 0.1429], ["Ca", "3a", 0, 0, 0], ["Mg", "3b", 0, 0, 0.5], ["Mg", "6c", 0, 0, 0.3337], ["Mg", "18h", 0.1668, 0.8332, 0.2538]], "relaxed_in": "r²SCAN", "starting_structure": "a calculated one from the Alexandria database"}, "values": {"mean_charges_e": {"Ba": 0.91, "Ca": 1.34, "Mg": -0.35}, "charges_of_unlike_sites_e": {"Mg1": -0.26, "Mg2": -1.09, "Mg3": -0.12}, "mean_basin_volumes_Å3": {"Ba": 33.1, "Ca": 19.6, "Mg": 30.9}}, "ground_state": {"method": "r²SCAN", "program": "our DFT code", "energy_above_hull_meV_per_atom": 57, "magnetic_order": "none"}, "run_times": {"this_property": ["Our DFT code, r²SCAN single point with Bader charges (12 atoms, 256 k-points): 38 s on 4 vCPUs (AMD EPYC)."]}}